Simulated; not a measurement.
{"formula": "Y2ScAlN", "space_group": "P4/mmm", "property": "optical response and colour of a metal", "method": {"name": "r²SCAN", "program": "dft", "known_error": "In our tests on 21 metals, its reflectance near 633 nm missed the measured one by 4 percentage points in the median, but by 19 to 28 in copper, TiN and AuAl₂, and in an earlier test by 38 in VN."}, "notes": ["The spectrum is that of independent particles, without local fields or spin–orbit coupling. The free electrons' damping isn't calculated, but taken as 0.1 eV. The transitions between bands are smeared by 0.1 eV, and their lifetimes, which would smooth peaks and dips, are left out.", "A reflectance is a flat surface's at normal incidence, and the colour is that of its mirror reflection in daylight. They and ε are means over polarisations. The film is free-standing and has that mean ε, and the sunlight is AM1.5G. The sphere is far smaller than the wavelength, and a value for a range is a mean over photon energy.", "The lowest plasmon is taken as the first energy at which ε₁ rises through zero with an ε₂ under 2, or under 5 if that zero is sharp. The strongest peak of energy loss can lie far higher."], "values": {"unscreened_plasma_energy_of_free_electrons_eV": 3.13, "polarisation_of_plasmon_and_onset": "none, as they are those of the mean ε", "lowest_plasmon_eV": 0.67, "interband_onset_eV": 0.7, "width_of_clear_window_above_plasmon_eV": 0.03, "reflectance_percent": {"450 nm": 52, "550 nm": 55, "633 nm": 53, "650 nm": 51}, "permittivity_at_633_nm": {"ε1": 11, "ε2": 25}, "interband_ε2": {"0.5 eV": 0.04, "0.75 eV": 1.4, "1 eV": 2.9, "1.25 eV": 11, "1.5 eV": 21, "2 eV": 26, "3 eV": 12, "5 eV": 5.6}, "colour_CIELAB": {"L*": 78, "a*": 0, "b*": 3, "C*": 3}, "sunlight_absorbed_by_an_opaque_piece_percent": 51, "daylight_through_a_10_nm_film_percent": 20, "width_of_hyperbolic_range_eV": 0.0, "absorption_of_a_small_sphere_in_water_um2_per_um3": {"400 to 700 nm": 15, "700 to 1350 nm": 2.8}, "mean_interband_ε2_from_800_to_2500_nm": 7.2}, "structure": {"cell": {"a": 4.768, "c": 4.437}, "sites": [["Y", "2e", 0, 0.5, 0.5], ["Sc", "1a", 0, 0, 0], ["Al", "1c", 0.5, 0.5, 0], ["N", "1b", 0, 0, 0.5]], "relaxed_in": "r²SCAN", "starting_structure": "a calculated one from the Alexandria database"}, "ground_state": {"method": "r²SCAN", "program": "dft", "energy_above_hull_meV_per_atom": 21, "magnetic_order": "none"}, "notes_on_the_results": {"notes": ["With the transitions between bands, the lowest plasmon lies at 0.67 eV, where the mean ε₁ rises through zero and ε₂, with the free electrons' part, is 3.9. With such a loss a zero counts only if its width is under a fifth of its energy, and this one's width is 0.11 eV, which depends on the assumed damping. By axis, the lowest plasmons are: 0.69 eV across c and 0.64 eV along c.", "Up to 8 eV, the mean ε₂ of the transitions between bands has a local peak of 27 at 2.0 eV. It first reaches 1 at 0.70 eV. It stays under 1 from the plasmon up to 0.70 eV, which is a clear window of 0.03 eV, less than the transitions are smeared by.", "At 633 nm, depending on the polarisation, it reflects 55% across c and 47% along c, a contrast of 8 points.", "Between 0.5 and 5 eV, a small sphere of it in water absorbs with its most prominent peak at 0.65 eV, where its cross-section for each volume is 16 μm² per μm³ and ε is −3.2 + 3.6i for the polarisation that absorbs most. By 5 eV that cross-section has risen further, to 81. The sphere's plasmon needs ε₁ near −3.5 and a small ε₂.", "From 4.65 eV to 6.29 eV, ε₁ is negative for one polarisation and positive for another, and that is the widest of several such stretches. But to count as hyperbolic it has to be larger in size than ε₂ in both, and no such range is 0.05 eV wide. Within that stretch it comes nearest at 5.38 eV, where ε is −1.2 + 4.6i across c and 1.5 + 5.7i along c."]}, "run_times": {"this_property": ["r²SCAN single point with independent-particle optics (5 atoms, 588 k-points, 294-point k-mesh for the optics, 67 bands, k·p interpolation between the k-points): 25 s on 4 vCPUs (AMD EPYC)."]}}